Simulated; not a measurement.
{"formula": "Ho2SiO4S", "space_group": "Pbcm", "property": "dielectric response", "method": {"name": "r²SCAN perturbation theory, at 0 K", "program": "our DFT code", "known_error": "In our tests against measurements, in r²SCAN, electronic permittivities of main-group and closed-shell compounds were typically 4% too high (65 crystals), and static ones under 20 were 4% off (85, mostly measured at room temperature); in oxides with 4f in the core, three electronic ones were within 7% and four static ones under 30 were 1 to 22% off."}, "notes": ["The indices and the reflectance, at normal incidence, hold well below the gap and above the vibrations, and the polarisability is by Clausius and Mossotti's relation. A single permittivity is a mean over directions, and the single index and the reflectance follow from the mean electronic permittivity. The principal indices are listed lowest first, and the birefringence is their spread.", "Tensors have x along a and y in the plane of a and b, and a Born tensor is that of the atom at its site's listed position, with a row for each direction of the field. An element's sites are numbered in the structure's order.", "The listed frequencies are harmonic, at Γ and transverse, with each degenerate set given once. Stability away from Γ wasn't calculated.", "The remaining notes are on the crystal's structure and ground state.", "Ho is calculated as trivalent, with its 4f electrons held in the core, so their moment and levels are left out. Its PAW file is pslibrary's, regenerated with an added f projector that was set by agreement with VASP.", "The gap in r²SCAN is usually too narrow, but the 4f levels that are left out, above all Pr's and Tb's, can really lie inside a wide gap, and make the real one narrower still."], "values": {"static_permittivity": 15.7, "electronic_permittivity": 4.3, "ionic_permittivity": 11.4, "refractive_index": 2.07, "principal_refractive_indices": [2.05, 2.083, 2.09], "birefringence": 0.039, "reflectance_below_the_gap": 0.122, "electronic_polarisability_Å3_per_formula_unit": 13.7, "static_permittivity_tensor": [[13.1, 0, 0], [0, 16.0, 0], [0, 0, 17.9]], "electronic_permittivity_tensor": [[4.2, 0, 0], [0, 4.37, 0], [0, 0, 4.34]], "born_charges_e": [{"site": "Ho1", "mean": 3.9, "tensor": [[3.68, 0, 0], [0, 3.9, 0.16], [0, 0.37, 4.12]]}, {"site": "Ho2", "mean": 3.92, "tensor": [[3.92, -0.12, 0], [0.07, 4.27, 0], [0, 0, 3.58]]}, {"site": "Si", "mean": 3.29, "tensor": [[3.67, 0, 0], [0, 2.82, -0.17], [0, -0.34, 3.4]]}, {"site": "O1", "mean": -2.24, "tensor": [[-2.09, -0.23, -0.06], [-0.31, -2.57, 0.21], [-0.08, 0.18, -2.07]]}, {"site": "O2", "mean": -2.2, "tensor": [[-2.49, -0.49, 0.1], [-0.34, -1.82, 0.07], [0.04, 0.08, -2.28]]}, {"site": "S", "mean": -2.23, "tensor": [[-2.1, 0.56, 0], [0.78, -2.19, 0], [0, 0, -2.39]]}], "infrared_active_frequencies_cm-1": [64, 77, 103, 104, 112, 120, 139, 167, 179, 195, 221, 229, 243, 258, 266, 267, 288, 302, 317, 323, 361, 374, 414, 430, 446, 530, 530, 541, 554, 861, 873, 881, 939, 962, 999], "permittivity_that_each_adds": [0.61, 0.91, 0.74, 0.46, 0.08, 0.22, 0.0, 0.0, 3.13, 0.82, 0.06, 1.7, 0.08, 0.16, 0.0, 1.27, 0.0, 0.03, 0.11, 0.02, 0.0, 0.0, 0.0, 0.08, 0.13, 0.1, 0.02, 0.14, 0.03, 0.05, 0.0, 0.16, 0.1, 0.15, 0.01], "other_optical_frequencies_cm-1": [74, 75, 81, 82, 88, 92, 113, 118, 123, 134, 137, 140, 155, 155, 166, 186, 186, 221, 226, 231, 242, 248, 250, 252, 260, 265, 273, 275, 290, 296, 322, 324, 328, 337, 355, 356, 357, 389, 447, 461, 465, 477, 501, 528, 564, 570, 572, 595, 859, 867, 875, 880, 906, 947, 948, 948, 955, 963], "highest_polar_longitudinal_frequency_cm-1": 1022}, "structure": {"cell": {"a": 6.016, "b": 6.866, "c": 10.594}, "sites": [["Ho", "4c", 0.1129, 0.25, 0], ["Ho", "4d", 0.3482, 0.528, 0.25], ["Si", "4c", 0.6182, 0.25, 0], ["O", "8e", 0.2182, 0.5669, 0.0294], ["O", "8e", 0.455, 0.2395, 0.6224], ["S", "4d", 0.0384, 0.8295, 0.25]], "relaxed_in": "r²SCAN", "starting_structure": "a measured one from the Crystallography Open Database"}, "ground_state": {"method": "r²SCAN", "program": "our DFT code", "energy_above_hull_meV_per_atom": 0, "magnetic_order_without_4f_moments": "none"}, "notes_on_the_results": {"notes": ["Of the 11.4 that the ions add to the mean permittivity, 3.13 comes from the vibration at 179 cm⁻¹ (kinetic energy 47% S, 26% O and 25% Ho), 1.70 from that at 229 cm⁻¹ (43% O, 21% S, 21% Ho and 16% Si) and 1.27 from that at 267 cm⁻¹ (51% O, 20% S and 19% Ho). The lowest vibration that adds 0.1 or more is at 64 cm⁻¹ (84% Ho), and adds 0.61. The polar vibrations' mean frequency, weighted by what each adds and taken over inverse squares, is 136 cm⁻¹.", "The lowest optical vibration's kinetic energy is 84% Ho, and the highest one's 56% O and 44% Si.", "The structure's symmetry forbids piezoelectricity."]}, "run_times": {"this_property": ["Our DFT code, r²SCAN DFPT Γ-point phonons, permittivity and Born charges with their ground state (32 atoms, 24 k-points, 192-point k-mesh for the field's response in a reduced basis): 12 min on 16 vCPUs (AMD EPYC)."]}}